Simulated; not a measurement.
{"formula": "CuCrS2", "space_group": "R3m", "property": "magnetocrystalline anisotropy and orbital moments", "method": {"name": "r²SCAN with spin–orbit coupling, in the projected form, by second variation", "program": "dft", "known_error": "On insulators with first-row d³ or high-spin d⁵ ions in our tests, it missed the measured anisotropy by up to 0.35 meV per magnetic atom. On eight of those in the DFT code, second variation missed by up to 0.13 meV, which was half of that crystal's measured value, and gave the wrong sign for one with a tiny anisotropy. r²SCAN has no unique form for spins that can tilt. On 60 random magnets with small cells, in the DFT code but with older PAW data and coarser k-meshes, the spin–orbit part in its multicollinear form, which we trust less, differed from the projected form's by a median of 21%, and had the other sign for 6. In the projected form, second variation came within 10% of self-consistent runs for 56 of the 58 of those that had both."}, "notes": ["The anisotropy is for 0 K, and includes the dipolar energy. We haven't tested the orbital moments against measurements.", "An element's sites are numbered as they come in the structure.", "The remaining notes are on the crystal's structure and ground state.", "r²SCAN can choose the wrong magnetic order, or give one to a crystal that really has none."], "caution": "Some of these results are doubtful; see the notes after them.", "values": {"anisotropy_constant_MJ_per_m3": -0.41, "anisotropy_energy_meV_per_magnetic_atom": -0.17, "easy_plane_at_right_angles_to": "c", "direction_is_clear_of_the_known_error": false, "orbital_moments_μB": {"spins along c": {"Cu": -0.001, "Cr": -0.016}, "spins along a": {"Cu": 0.002, "Cr": -0.019}}}, "structure": {"cell": {"a": 3.513, "c": 18.343}, "sites": [["Cu", "3a", 0, 0, 0], ["Cr", "3a", 0, 0, 0.1466], ["S", "3a", 0, 0, 0.4007], ["S", "3a", 0, 0, 0.8807]], "relaxed_in": "r²SCAN", "starting_structure": "a measured one from the Crystallography Open Database"}, "ground_state": {"method": "r²SCAN", "program": "dft", "energy_above_hull_meV_per_atom": 10, "magnetic_order": "antiferromagnetic"}, "notes_on_the_results": {"notes": ["In the calculated order, spins are parallel out to 6.08 Å, and opposed in all of the Cr–Cr pairs at 6.44 Å and in none at 7.03 Å. The real crystal's pattern can be another.", "Spin–orbit coupling is added to the collinear state by second variation. In r²SCAN the spin moments within atomic spheres are Cr ±2.74, S2 ±0.07 μB. Without spin–orbit coupling, and on a rough k-mesh, the gap is about 0.9 eV.", "The spins come out lying in the plane at right angles to c. Along c they cost 0.167 meV per magnetic atom more, so K = −0.41 MJ/m³. In our tests on insulators semilocal functionals have missed by as much as this K, so which direction is easiest is in some doubt.", "In meV per magnetic atom, the energy along a less that along c is made of −0.076 from spin–orbit coupling in second variation and −0.091 from the dipolar fields between the atoms (without a sample's shape). Half the change in each element's spin–orbit energy is Cu −0.031, Cr −0.047, S +0.002. That splits what two elements cause together equally between them, and would add up to the first part if second order were exact.", "Orbital moments are means over a site's atoms, projected on orthogonalised (Löwdin) atomic orbitals, in second variation, and positive where parallel to the atom's spin.", "The dipolar part is summed over the spin density of the run without spin–orbit coupling. It leaves out each atom's field on itself, taking an atom to be all the points that lie nearest to it.", "In its projected form, r²SCAN sees the spin density only along the direction that is being tested, so a tilt of the spins away from that direction has no exchange field.", "The finest k-mesh has 1,024 points, with a smearing of 0.05 eV. The directions are compared by their free energies at that smearing. The PAW data and the cutoff, of 528 eV, are the defaults of the DFT code.", "The remaining notes are on the crystal's structure and ground state.", "Learned potentials relaxed some other structures of this formula and put them higher, and DFT didn't calculate them, so one may still be lower.", "Without a U, the gap in r²SCAN of a compound with moments on an open d shell can be several times too narrow."]}, "run_times": {"this_property": ["r²SCAN single point (8 atoms, 128 k-points, spin-polarised): 23 s on 4 vCPUs (Intel Xeon).", "NumPy and SciPy, dipolar sum over the spin density: 5 s on 4 vCPUs (Intel Xeon).", "r²SCAN single point with force-theorem magnetic anisotropy, continued from the converged state, 2 runs (8 atoms, 128 k-points, spin-polarised): 67 s and 3.4 min (1,024-point k-mesh for the non-self-consistent bands) on 4 vCPUs (Intel Xeon).", "Together these used 20 vCPU-minutes."]}}